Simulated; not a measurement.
{"formula": "YCd4O(BO3)3", "space_group": "Cm", "property": "an insulator's band gap by Slater's half-occupation idea, a semilocal stand-in for GW", "method": {"name": "the DFT-1/2 method, starting from the crystal as relaxed in r²SCAN", "program": "VASP 6.6.1; Quantum ESPRESSO 7.5 for the free atoms' tabulated potentials", "run_in": "PBEsol-1/2", "in_general": "Ferreira, Marques and Teles's method (2008) adds to PBEsol the change in an atom's potential on losing half an electron, cut off to give the widest gap. It is self-consistent, without spin–orbit coupling. Against Tran and Blaha's measured gaps (2017), ours average 0.3 eV too wide for 32 semiconductors (at worst 1.0), and too narrow for five wide-gap oxides (0.5), seven wide-gap halides (1.0), and copper(I) oxide and halides (0.9). Quantum ESPRESSO's atomic code gives that change in the potential, and VASP the levels. Our own scripts trim the change, add it to the PAW data, choose the shells and radii, and find the band edges.", "caveats": ["Its base functional and its rule for d shells were kept here partly because the alternatives overshot measured gaps further, and this crystal may have been among those compared."]}, "structure": {"cell": {"a": 7.924, "b": 15.726, "c": 3.491, "beta": 99.99}, "sites": [["Y", "2a", 0.0006, 0, -0.0041], ["Cd", "4b", 0.1401, 0.3882, 0.3351], ["Cd", "4b", 0.2615, 0.184, 0.6337], ["B", "2a", 0.3693, 0, 0.7062], ["B", "4b", 0.4513, 0.3039, 0.0868], ["O", "2a", 0.195, 0, 0.5832], ["O", "2a", 0.8236, 0, 0.4231], ["O", "4b", 0.0879, 0.1417, 0.0681], ["O", "4b", 0.2901, 0.324, 0.8919], ["O", "4b", 0.4556, 0.0763, 0.7671], ["O", "4b", 0.476, 0.2323, 0.3129]], "relaxed_in": "r²SCAN", "starting_structure": "a measured one from the Crystallography Open Database"}, "values": {"band_gap_in_PBEsol-1/2_in_eV": 4.67, "excess_of_the_least_direct_gap_over_the_band_gap_in_PBEsol-1/2_in_eV": 0.19}, "notes_on_the_results": {"notes": ["Band gap in PBEsol-1/2, by VASP, on the structure that r²SCAN gave: 4.67 eV, indirect, from the zone-boundary point k = (0, 1, 0) to Γ. The least direct gap is 4.86 eV, at Γ. Here k is in the reciprocal axes of the conventional cell.", "In plain PBEsol, the valence top's projection on the atoms' orbitals is 87% O p and 12% Cd d. Cd 4d came to hold a quarter of it once another shell had been corrected. Half an electron was taken from each of O 2p and Cd 4d.", "The radii were scanned on a coarser k-mesh, where plain PBEsol gives a gap of 2.01 eV. With O 2p's potential cut off at 1.27, 1.48 and 1.74 Å, the gap is 4.46, 4.67 and 4.41 eV, against 2.31 without it, so 1.47 Å was taken, at the peak of a curve through those. With Cd 4d's potential cut off at 0.73, 0.86 and 1.00 Å, the gap is 4.62, 4.67 and 4.62 eV, against 4.09 without it, so 0.85 Å was taken, at the peak of a curve through those.", "With the correction, the projection is 84% O p and 16% Cd d at the valence top, and 61% Cd s and 28% O s at the conduction bottom. Only 55% of the bottom projects on the atoms' orbitals, so much of it lies outside their spheres, which those shares don't show.", "Band gap in r²SCAN itself, by our DFT code in the ground state: 2.66 eV, indirect, from the zone-boundary point k = (0, 1, 0) to Γ."]}, "run_times": {"this_calculation": ["VASP, PBEsol-1/2 ground state and band-edge search, with the coarser runs that choose the correction (18 atoms, 48 k-points): 12 min on 16 vCPUs (AMD EPYC)."]}}